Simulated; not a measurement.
{"formula": "Pd6Sn2As", "space_group": "P-62m", "property": "electric field gradients and quadrupole couplings", "method": {"name": "r²SCAN", "program": "dft", "known_error": "In our tests on 74 crystals, 83 quadrupole couplings of various elements lay typically 10% from the measured ones, and within 25% four times in five, though small ones can be far off."}, "notes": ["The gradients are for atoms at rest. Vzz is the tensor's principal value of largest size. A coupling is the size of eQVzz/h, for the isotope's tabulated quadrupole moment Q (Stone, IAEA, INDC(NDS)-0833, 2021). A site's number counts its element's sites in the structure's order.", "Spin–orbit coupling is left out, which can move the gradients at and beside Sn. In our tests it moved some heavy elements' by next to nothing, and Bi's in Bi₂Se₃ by over half."], "caution": "Some of these results are doubtful; see the notes after them.", "structure": {"cell": {"a": 7.058, "c": 3.45}, "sites": [["Pd", "3f", 0.2602, 0, 0], ["Pd", "3g", 0.6155, 0, 0.5], ["Sn", "2c", "1/3", "2/3", 0], ["As", "1b", 0, 0, 0.5]], "relaxed_in": "r²SCAN", "starting_structure": "a calculated one from the Alexandria database"}, "values": {"sites": {"Pd1": {"Vzz_1e21_V_per_m2": null}, "Pd2": {"Vzz_1e21_V_per_m2": null}, "Sn": {"Vzz_1e21_V_per_m2": 12.5, "asymmetry": 0.0}, "As": {"Vzz_1e21_V_per_m2": -1.12, "asymmetry": 0.0, "Vzz_axis": "along c", "isotope": "75As", "quadrupole_coupling_size_MHz": 8.39, "highest_NQR_line_MHz": 4.2}}}, "ground_state": {"method": "r²SCAN", "program": "dft", "energy_above_hull_meV_per_atom": 0, "magnetic_order": "none"}, "notes_on_the_results": {"notes": ["In 10²¹ V/m², Vzz comes out as +3.07 (asymmetry 0.87) at Pd1 and +1.93 (asymmetry 0.32) at Pd2. That isn't given as a value, since it's what is left of large parts that cancel, on which our codes have disagreed.", "At As, a coarser mesh of k-points changes the gradient by 6%.", "By Löwdin's projections, As's p orbital along the axis of Vzz holds 1.15 electrons, and the two across it 1.19 each on average. These counts move charge from anions to cations, so they compare only between sites with like neighbours, and to about 0.03 electron. In our tests an imbalance of under 0.2 electron followed the gradient poorly.", "At Sn, a coarser mesh of k-points may change the gradient by up to a quarter, or by 0.04 × 10²¹ V/m² where it is small.", "Where the asymmetry is near 1, Vzz's sign and axis say little."]}, "run_times": {"this_property": ["r²SCAN single point with electric field gradients (9 atoms, 3,456 k-points): 27 s on 16 vCPUs (AMD EPYC).", "r²SCAN single point with electric field gradients (9 atoms, 1,458 k-points): 46 s on 4 vCPUs (AMD EPYC).", "r²SCAN single point (9 atoms, 686 k-points): 38 s on 4 vCPUs (AMD EPYC).", "Together these used 13 vCPU-minutes."]}}